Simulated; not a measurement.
{"formula": "CaY4Pt5", "space_group": "P4/mmm", "property": "relaxed structure and formation energy", "method": {"name": "r²SCAN", "program": "our DFT code", "known_error": "On alloys and other crystals with few anions or none in our tests, it missed measured formation enthalpies by 0.05 eV per atom and volumes by 1.5% on average. Its competing phases and elements may have used any of our builds. Put on one zero, their energies agreed within 0.13 meV per atom in nine of ten, but about one magnetic run in fifty ended in another state."}, "notes": ["A learned potential took the relaxation's first steps, and DFT finished it. No distortion of lower symmetry was looked for, except any that an order of spins or orbitals brings, so the crystal may be unstable against one.", "The values with spin–orbit coupling rest on a further run, with no atom moved. All the others leave it out. In our tests on six compounds, our DFT code and VASP differed by 0.01 eV per atom on average in the coupling's effect on the formation energy.", "The hull is built from a list of measured and predicted phases of these elements, in the same method. Most of those were relaxed by a learned potential and then loosely by DFT, which in a few left the potential's cell as it was.", "In our tests the cohesive energies of 22 transition metals missed by 0.4 eV per atom on average, and a compound carries its elements' errors in proportion.", "The states at the Fermi level are averaged over about 0.1 eV.", "A label such as Y1 counts that element's sites, in the structure's order.", "The formation energy is relative to fcc Ca, hcp Y (ferromagnetic in r²SCAN, unlike the real metal; the moments lower that metal by about 40 meV per Y atom) and fcc Pt.", "Our list of phases has no other structure of this formula, so none was compared."], "values": {"formation_energy_eV_per_atom": -1.227, "energy_above_hull_meV_per_atom": 52, "cohesive_energy_eV_per_atom": 5.92, "band_gap_eV": 0.0, "states_at_fermi_level_per_eV_per_atom": 0.48, "unenhanced_sommerfeld_coefficient_mJ_per_K2_per_mol_of_atoms": 1.12, "density_g_per_cm3": 10.76, "volume_Å3_per_atom": 21.15, "magnetic_order": "none", "formation_energy_with_spin_orbit_eV_per_atom": -1.184, "band_gap_with_spin_orbit_eV": 0.0, "states_at_fermi_level_with_spin_orbit_per_eV_per_atom": 0.47, "dimensions_of_bonding": 3, "is_polar": false, "nearest_neighbours_Å": {"Y–Pt": 2.93, "Ca–Pt": 3.11}, "neighbours": {"Ca": "8 Pt at 3.11 Å, 4 Ca at 3.48 Å and 2 Y at 3.50 Å", "Y1": "8 Pt (4 at 2.93 and 4 at 3.04 Å), 5 Y (4 at 3.48 and 1 at 3.50 Å) and 1 Ca at 3.50 Å", "Y2": "8 Pt (4 at 3.00 and 4 at 3.01 Å) and 6 Y (5 at 3.48 and 1 at 3.50 Å)", "Pt1": "8 Y at 3.01 Å and 6 Pt (2 at 3.46 and 4 at 3.48 Å)", "Pt2": "4 Y at 2.93 Å, 4 Ca at 3.11 Å and 5 Pt (1 at 3.37 and 4 at 3.48 Å)", "Pt3": "8 Y (4 at 3.00 and 4 at 3.04 Å) and 6 Pt (1 at 3.37, 1 at 3.46 and 4 at 3.48 Å)"}, "lowest_mixture_of_other_formulas": [{"formula": "YPt", "space_group": "Pnma", "share_of_atoms": 0.6, "formation_energy_eV_per_atom": -1.351, "structure_is_from": "the Materials Project"}, {"formula": "CaYPt2", "space_group": "Pmn2_1", "share_of_atoms": 0.4, "formation_energy_eV_per_atom": -1.172, "structure_is_by_analogy": true}], "energy_above_that_mixture_meV_per_atom": 52}, "structure": {"cell": {"a": 3.479, "c": 17.479}, "sites": [["Ca", "1a", 0, 0, 0], ["Y", "2g", 0, 0, 0.2001], ["Y", "2g", 0, 0, 0.4005], ["Pt", "1d", 0.5, 0.5, 0.5], ["Pt", "2h", 0.5, 0.5, 0.1093], ["Pt", "2h", 0.5, 0.5, 0.3021]], "relaxed_in": "r²SCAN", "before_relaxation": {"source": "a calculated one from the Alexandria database", "space_group": "P4/mmm", "cell": {"a": 3.485, "c": 17.728}, "sites": [["Ca", "1a", 0, 0, 0], ["Y", "2g", 0, 0, 0.1997], ["Y", "2g", 0, 0, 0.4005], ["Pt", "1d", 0.5, 0.5, 0.5], ["Pt", "2h", 0.5, 0.5, 0.109], ["Pt", "2h", 0.5, 0.5, 0.3022]]}}, "notes_on_the_results": {"notes": ["No lower state came from starting with parallel spins."]}, "run_times": {"relaxation_and_ground_state": ["The learned potential PET-MAD, first guess at the structure, which DFT may not use (10 atoms): 13 s on 4 vCPUs (AMD EPYC).", "Our DFT code, r²SCAN single point, 5 runs (10 atoms): from 14 s (50 k-points, spin-polarised) to 33 s (144 k-points, spin-polarised, light settings) on 4 vCPUs (Intel Xeon), summing to 1.8 min.", "Our DFT code, r²SCAN relaxation (10 atoms, 256 k-points, 4 steps): 16 s on 16 vCPUs (Intel Xeon).", "Our DFT code, r²SCAN single point with band energies (10 atoms, 256 k-points, bands at 130 k-points): 12 s on 16 vCPUs (Intel Xeon).", "Our DFT code, r²SCAN single point with density of states (10 atoms, 98 k-points, 784-point k-mesh for the density of states): 91 s on 4 vCPUs (Intel Xeon).", "Our DFT code, r²SCAN+SOC single point with density of states (10 atoms, 98 k-points, 784-point k-mesh for the density of states): 29 s on 16 vCPUs (AMD EPYC).", "Together these used 29 vCPU-minutes."]}}